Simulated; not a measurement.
{"series": "The residual resistivity of Nb (bcc) with defects, about 6 for each 100 of all the crystal's sites", "what_changes": "the defect", "about": "These values are gathered from the members' own records, and the series may have further members that aren't given here. A pair of members is compared in the methods that have both. The methods disagree on it if two put it in opposite orders, each by more than any stated margin, and it's otherwise too close to tell if one is within that margin. Signs are counted likewise. A percentage is null where the mean size is within the margin. Agreement between methods doesn't show that they're right.", "quantities": [{"quantity": "the residual resistivity, in µΩ·cm", "methods_and_checks": ["The Kubo–Greenwood formula on plane-wave DFT in VASP, with our own extrapolation from an added scattering rate η to none, in three random supercells of about 200 sites, with their atoms at rest after relaxations by a learned potential and then PBEsol. That potential alone chose the place between the sites. The cells' scatter leaves a value unsure by several per cent or more, in all the methods alike, so close members' order is unsure. We didn't calculate whether a crystal would hold so much disorder. We compared about 680 of our results with about 3 defects for each 100 sites, in PBEsol, with the dilute limit by another method and program, which they needn't match exactly. In hosts with ample carriers, about 530 defects with no spin gave a median of 0.99 times that limit, with four fifths between 0.78 and 1.22 times, and all between 0.3 and 2.5. Another 70 weak scatterers, whose limit is under 5 µΩ·cm, gave 0.8 to 2.3 times, and 34 that were run with spin 0.2 to 1.9. In semimetals and other hosts with few carriers, 46 gave 0.1 to 3.3 times. That leaves out the cases that we call unresolved and ten whose guests lay in another place, and no larger amount was compared. The functionals share these errors, so their spread is no bound on them. This method narrowly passed its lab check on crystals. r²SCAN (or PBEsol, for three with moments) was off by a factor of 1.32 on average, where our limit for passing is 1.35, against the measured residual resistivities of 21 crystals with 2 to 26% of vacancies or solutes. It gave 0.6 to 1.3 times the measured value, but 3.5 times for one nitride whose perfect crystal is unstable. It put in the right order all ten pairs that differ only in amount, and whose measured values differ by over 20%. None had interstitials or exchanged atoms, and none was of NiAl, TiN, Ru, Mo, Rh or Ir."], "members": [{"member": "C between the sites", "r²SCAN": 29.6, "PBEsol": 28.2, "LDA": 27.8}, {"member": "F between the sites", "r²SCAN": 34.6, "PBEsol": 33.7, "LDA": 33.2}, {"member": "N between the sites", "r²SCAN": 28.3, "PBEsol": 27.0, "LDA": 26.6}], "agreement": {"margin": 2.0, "all methods": {"on_each_member's_sign": {"agree": 3, "disagree": 0}, "on_each_pair's_order": {"agree": 2, "disagree": 0, "too_close_to_tell": 1}}, "PBEsol against r²SCAN": {"on_each_member's_sign": {"agree": 3, "disagree": 0}, "on_each_pair's_order": {"agree": 2, "disagree": 0, "too_close_to_tell": 1}, "mean_difference": -1.2, "mean_absolute_difference_as_percent_of_the_mean_size": 3.9, "mean_absolute_difference_in_changes_between_members_as_percent_of_their_mean_size": 7.9}, "LDA against r²SCAN": {"on_each_member's_sign": {"agree": 3, "disagree": 0}, "on_each_pair's_order": {"agree": 2, "disagree": 0, "too_close_to_tell": 1}, "mean_difference": -1.63, "mean_absolute_difference_as_percent_of_the_mean_size": 5.3, "mean_absolute_difference_in_changes_between_members_as_percent_of_their_mean_size": 6.3}}}]}